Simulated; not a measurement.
{"formula": "CuIr2Te4", "space_group": "Fd-3m", "property": "electric field gradients and quadrupole couplings", "method": {"name": "r²SCAN", "program": "dft", "known_error": "These runs use's own PAW data, which differ from the ground state's."}, "notes": ["The gradients are for atoms at rest. Vzz is the tensor's principal value of largest size. A coupling is the size of eQVzz/h, for the isotope's tabulated quadrupole moment Q (Stone, IAEA, INDC(NDS)-0833, 2021).", "Spin–orbit coupling is left out, which can move the gradients at and beside Ir and Te. In our tests it moved some heavy elements' by next to nothing, and Bi's in Bi₂Se₃ by over half."], "caution": "Some of these results are doubtful; see the notes after them.", "values": {"sites": {"Cu": {"Vzz_1e21_V_per_m2": 0.0}, "Ir": {"Vzz_1e21_V_per_m2": -9.88, "asymmetry": 0.0, "Vzz_axis": "along ⟨111⟩", "isotope": "191Ir", "quadrupole_coupling_size_MHz": 195, "highest_NQR_line_MHz": 97.4}, "Te": {"Vzz_1e21_V_per_m2": -4.21, "asymmetry": 0.0}}}, "structure": {"origin_choice": 2, "cell": {"a": 11.063}, "sites": [["Cu", "8a", 0.125, 0.125, 0.125], ["Ir", "16d", 0.5, 0.5, 0.5], ["Te", "32e", 0.2602, 0.2602, 0.2602]], "relaxed_in": "r²SCAN", "starting_structure": "a calculated one from the Open Quantum Materials Database"}, "ground_state": {"method": "r²SCAN", "program": "dft", "energy_above_hull_meV_per_atom": 7, "magnetic_order": "none"}, "notes_on_the_results": {"notes": ["Among the atoms of Ir, Vzz lies along 4 different directions.", "By Löwdin's projections in the DFT code, Ir's d orbitals hold 8.13 electrons, and dxy + dx²−y² − (dxz + dyz)/2 − dz² is −0.09, with z along the axis of Vzz. These counts move charge from anions to cations, so they compare only between sites with like neighbours, and to about 0.03 electron. A positive imbalance makes Vzz more positive, but uneven p orbitals, which aren't counted, often outweigh it.", "The gradient at Ir is less sure than the known error says.", "At Te, a coarser mesh of k-points may change the gradient by up to a quarter, or by 0.04 × 10²¹ V/m² where it is small.", "The remaining notes are on the crystal's structure and ground state.", "Spin–orbit coupling takes the ground state's density of states at the Fermi level from 0.59 to 0.34 per eV per atom. So large a change may come from a sharp peak, and is then unreliable."]}, "run_times": {"this_property": ["r²SCAN single point with electric field gradients (14 atoms, 8×8×8 k-mesh): 1.9 min on 4 vCPUs (Intel Xeon).", "r²SCAN single point with electric field gradients on a coarser k-mesh as a check (14 atoms, 7×7×7 k-mesh): 32 s on 4 vCPUs (Intel Xeon).", "r²SCAN single point (14 atoms, 7×7×7 k-mesh): 28 s on 4 vCPUs (AMD EPYC).", "Together these used 12 vCPU-minutes."]}}